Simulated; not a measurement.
{"fragment": "Al(CH3)3", "formula": "AlC3H9", "covered_by": "CH3*, 10 in the cell, or 7.4 a nm²", "face": "Ru(10-15)", "about": "Part of a network of reactions for the thermal atomic layer deposition of Ru on itself. The slab was cut from the crystal at rev-vdW-DF2's lattice (a = 2.711, c = 4.276 Å), and is 7.2 Å thick, with its lowest 50% of atoms held. It has narrow (0001) terraces, between steps of both close-packed sorts. In rev-vdW-DF2's tests of this slab with Cl, CO and an adatom, a finer k-mesh than the energies' moved an energy of adsorption by up to 0.01 eV (0.6%), a wider cell (where the site was the same) by 0.01 eV (0.6%), and more held layers by 0.13 eV (7.0%), where the percentages are of those energies' mean size.", "method": "Plane-wave PAW DFT in our DFT code. rev-vdW-DF2 made the structures and vibrations, from starts that learned potentials proposed, and r²SCAN+rVV10, optB88-vdW and RPBE are single points on those structures. optB88-vdW is close kin to rev-vdW-DF2, so their agreement shows little. RPBE has no dispersion, so it binds large fragments too weakly, to the slab and to each other. A star marks what is adsorbed. Energies are electronic, with no zero-point energy unless they say so. PET-MAD ran with D3 dispersion. The slab is Ru80, with its lowest 40 atoms held, in a cell of 1.35 nm² by 27.5 Å, with a dipole correction. Its k-mesh is 2×2 shifted for structures and 3×3 for energies, which are extrapolated from a Gaussian smearing of 0.2 eV. Each energy had a search for lower electronic states. rev-vdW-DF2's also tested for a magnet, and the other methods have spin only where it found one. In a bond or a structure the slab's atoms are marked (s) and the layer's (l), and z is from the slab's highest atom under the layer alone. Atoms count as bonded within 1.22 times the sum of their covalent radii plus 0.1 Å, and hollows of different stacking aren't told apart. Wavenumbers are with the slab held still, so by the reduced mass the stretch of a bond to one of its atoms is too low, by up to about half where that atom is much the lighter. The layer is held still too, so the stretch of a heavy atom's bond to one of its light atoms can be several times too low. The layer's copies are spectators, and whatever the equation names is added to them. Every structure has that same count, which stay whole on the slab but are arranged anew, and its energy is taken against the layer alone, as its own search arranged it, which needn't be the lowest way. What is added can squeeze the spectators into the rest of a small cell, which can cost more than on a wide face at this coverage. Only a metal atom that is added, bare or in a complex, may bond to spectators, and not if one of its ligands is their like. Any other bond to one counts as another species, and so as another step. Whether such a layer would form, or last at a process's temperature, isn't tested here.", "the_layer_alone_in_rev-vdW-DF2": {"copies_by_their_bonds": {"C to 2 Ru": 5, "C to 1 Ru": 2, "C to 3 Ru": 2, "C to 2 Ru; H to 1 Ru": 1}}, "known_errors": ["Against 9 binding energies of H, O and small molecules on Ru, Rh and Ir, derived from measurements, the mean absolute error was 0.33 eV (29% of the mean size) in rev-vdW-DF2, 0.49 (43%) in r²SCAN+rVV10, 0.33 (29%) in optB88-vdW and 0.29 (25%) in RPBE. In rev-vdW-DF2, all of them were too strong. RPBE's error is mostly that of NH₃ and two alkanes, which it binds too weakly or not at all. In rev-vdW-DF2, 7 differences between them of over 0.2 eV (0.61 on average) were 25% off, and 100% had the right sign. So rev-vdW-DF2 missed our pass mark (0.2 eV and 25%, with differences under 50% off and 85% right in sign). Trends between faces are barely tested. No measured case had a halogen, a precursor or a large ligand, or was on Mo or a compound.", "In all 26 whole reactions that were checked against tabulated enthalpies (of metal halides, carbonyls and RuO₄), all four methods put the way from the gaseous precursor to the film too far uphill, by a mean 1.6 to 1.9 eV a molecule (47% to 57% of the mean size). Their spread doesn't show this error, and how it's shared among the steps is unknown.", "That check is of clean faces. Among spectators only two values were checked, water's binding among O on Ru and CO's barrier to burning among O on Rh (with 0.44 of a layer, against the measured 0.5), and the mean absolute error was 0.18 eV (20% of the mean size) in rev-vdW-DF2, 0.33 (37%) in r²SCAN+rVV10, 0.18 (21%) in optB88-vdW and 0.27 (30%) in RPBE. These are too few for a pass.", "A lower arrangement may exist. A fragment that is no step's reactant has seldom had such a start.", "Of 161 random states and tops on covered faces, a search twice as long from another seed found one lower by over 0.1 eV for 29 (18%), by 1.12 eV at most, and only a higher one for 25. It found one for 1 of the 2 that had none.", "In 14 random cases with no spin in the narrower cells, VASP's r²SCAN+rVV10 gave the saddles' heights over their two ends within 0.008 eV of this program's on average (1.0% of their mean size), and 0.04 eV at worst."], "search": "The learned potential PET-MAD relaxed 56 starts, and then 48 changes to the lowest. The starts brought the free molecule down onto the layer or into a hole in it, or took its poses from the clean face, so a lower form may lie behind a barrier. One more had DFT's state on the clean face, held while the spectators settled. Some were set aside, as it bonded to a spectator (4 starts); it broke up (2 starts). Another learned potential relaxed the lowest again. DFT relaxed 5 of the proposed structures.", "reaction": "Al(CH3)3(g) → Al(CH3)3*", "its_energy_eV": {"covered": {"rev-vdW-DF2": -1.17, "r²SCAN+rVV10": -1.63, "optB88-vdW": -0.97, "RPBE": 1.28, "range": "2.91 eV, 230% of their mean size (0.66 eV without RPBE)", "signs": "differ, but only by RPBE's"}, "clean": {"rev-vdW-DF2": -2.69, "r²SCAN+rVV10": -3.07, "optB88-vdW": -2.61, "RPBE": -1.54}}, "rise_from_the_clean_face_eV": {"rev-vdW-DF2": 1.51, "r²SCAN+rVV10": 1.43, "optB88-vdW": 1.64, "RPBE": 2.82, "range": "1.39 eV, 75% of their mean size (0.21 eV without RPBE)", "signs": "agree"}, "in_rev-vdW-DF2": {"bonded": "Al to 5 Ru; C to 1 Ru (×2)", "bonded_on_the_clean_face": "Al to 3 Ru; C to 1 Ru (×2)", "bonds_to_the_slab_Å": {"Al1–Ru(s)": [2.54, 2.57, 2.59, 2.63, 2.77], "C2–Ru(s)": [2.22], "C6–Ru(s)": [2.17]}, "own_bonds_Å": {"Al1–C2": 2.36, "Al1–C10": 2.01}, "bader_charge_e": 0.54, "bader_charges_e": {"Al1": 2.04, "C2": -0.43, "C6": -0.34, "C10": -0.69}, "work_function_eV": {"the_layer_alone": 4.05, "with_it": 3.93}, "wavenumbers_cm-1": "120 163 180 185 194 201 202 214 235 302 313 330 388 406 563 574 585 612 634 666 695 1166 1188 1198 1346 1379 1387 1394 1397 1424 2788 2917 2929 2934 2973 2991 3001 3021 3043", "to_the_nearest_spectators_Å": ["H5–H(l) 1.81", "H9–H(l) 1.98", "H3–H(l) 2.07"], "structure_Å": "Al1 0.00 0.00 0.57; C2 0.92 1.76 1.84; H3 0.02 2.40 1.88; H4 0.76 0.93 2.56; H5 1.73 2.34 2.30; C6 1.65 -1.43 1.94; H7 0.79 -1.00 2.48; H8 2.54 -0.99 2.40; H9 1.61 -2.50 2.18; C10 -1.56 -0.20 1.81; H11 -1.36 -1.01 2.53; H12 -2.57 -0.44 1.41; H13 -1.69 0.74 2.37; Ru(s) -0.29 1.30 -1.65; Ru(s) 0.00 -1.42 -1.64; Ru(s) -2.38 -0.34 -0.80; Ru(s) 1.91 1.53 -0.12; Ru(s) 2.16 -1.20 -0.16; H(l) 3.13 3.45 2.00; H(l) 1.86 -4.39 1.64; H(l) -1.82 2.78 1.00"}, "doubts": ["Some of these results are doubtful; see the notes after them."], "notes_on_the_results": {"doubts": ["Al(CH3)3* is 0.12 eV higher in rev-vdW-DF2 in the lowest pose found with no bond past the usual limit.", "In rev-vdW-DF2 1 of 5 starts of Al(CH3)3* didn't stay as they were. The lowest of those became Al(CH3)2* + CH3*, 0.00 eV below the given state, which may be short-lived.", "In rev-vdW-DF2 3 of 4 starts of Al(CH3)3* on the clean face didn't stay as they were. The lowest of those became Al(CH3)* + 2 CH3*, 1.38 eV below the given state, which may be short-lived.", "On PET-MAD 24 of 112 starts of Al(CH3)3* on the clean face broke up, so it may split as it lands. Its state is only the lowest that stayed whole."]}, "run_times": ["a search for a fragment's layers with the learned potential PET-MAD (176 atoms): 7,684 s on 16 vCPUs (AMD EPYC).", "anneals by molecular dynamics, and relaxations with a learned potential, and not DFT (120 atoms): 113 s on one shared H100.", "relaxations with a learned potential, and not DFT, 2 runs (120 to 133 atoms): 2 to 3 s each on one shared H100.", "rev-vdW-DF2 relaxation of a slab in our DFT code, 10 runs (120 to 133 atoms): 121 to 681 s each on 16 vCPUs (AMD EPYC, Intel Xeon).", "rev-vdW-DF2 single point on a slab in our DFT code, with a search for lower electronic states, 7 runs (120 to 133 atoms): 78 to 1,244 s each on 16 vCPUs (AMD EPYC, Intel Xeon).", "a search for a fragment's poses with the learned potential PET-MAD (93 atoms): 1,041 s on 16 vCPUs (Intel Xeon).", "a search for a fragment's poses among spectators with the learned potential PET-MAD (133 atoms): 1,263 s on 16 vCPUs (AMD EPYC).", "a search for spectators' places around a held fragment with the learned potential PET-MAD (133 atoms): 306 s on 16 vCPUs (AMD EPYC).", "r²SCAN+rVV10 single point on a slab in our DFT code, with a search for lower electronic states, 4 runs (120 to 133 atoms): 278 to 358 s each on 16 vCPUs (AMD EPYC).", "optB88-vdW single point on a slab in our DFT code, with a search for lower electronic states, 4 runs (120 to 133 atoms): 77 to 120 s each on 16 vCPUs (AMD EPYC).", "RPBE single point on a slab in our DFT code, with a search for lower electronic states, 4 runs (120 to 133 atoms): 63 to 124 s each on 16 vCPUs (AMD EPYC, Intel Xeon).", "rev-vdW-DF2 force constants of an adsorbate by finite differences in our DFT code, 3 runs (133 atoms): 644 to 1,266 s each on 16 vCPUs (AMD EPYC, Intel Xeon).", "rev-vdW-DF2 relaxation with a molecule's height held in our DFT code, with the learned potential PET-MAD choosing the steps, 2 runs (133 atoms): 265 to 633 s each on 16 vCPUs (AMD EPYC)."]}